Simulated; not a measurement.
{"formula": "Mg6ZrO8", "space_group": "Fm-3m", "property": "point defect", "of": {"defect": "N on O's site", "site": ["O", "8c", 0.25, 0.25, 0.25]}, "method": {"name": "r²SCAN supercell at one k-point, searched from several starting structures in PBEsol, relaxed in VASP, given its energies by single points in our DFT code, corrected for its size, and set against HSE06's band edges", "program": "VASP 6.6.1 for the supercells' structures, with our DFT code for their energies, our DFT code for the band edges and the permittivity, and pydefect 0.10.1 for the correction", "known_error": "Twenty-four acceptors' levels were 0.26 eV from measured ones on average, and mostly too deep; formation energies were 0.5 eV off for Schottky and Frenkel pairs, nearly all in halides, and a like calculation of neutral oxygen vacancies was 0.8 eV off. All those tests but the oxygen vacancies' had VASP's energies for the supercells, and not our DFT code's. The cells weren't relaxed again in our DFT code, which would usually change the energies only slightly. A capture's relaxation and emission peak are more sensitive to that."}, "notes": ["Each charge's spin was chosen at a k-point that splits degenerate levels, and in PBEsol unless another came close there, so a higher one may be the true one. Only the nearest neighbours are listed, so longer bonds may be left out. HSE06 often makes so wide a gap too narrow, by a few tenths of an eV or, in the widest, by over 2 eV, so levels may lie further from one edge or both than is given, and one just inside the true gap may be missed. The edges' error also passes into the formation energies of charged states, and of those with a shallow or localised carrier.", "The remaining notes are on the crystal's structure and ground state.", "The gap in r²SCAN is typically 20 to 30% too narrow, by our tests."], "caution": "Some of these results are doubtful; see the notes after them.", "values": {"host_band_gap_eV": 6.21, "stable_charges": [1, 0, -1], "transition_levels": [{"charges": "+1/0", "above_valence_band_eV": 1.05, "below_conduction_band_eV": 5.16}, {"charges": "0/-1", "above_valence_band_eV": 2.21, "below_conduction_band_eV": 4.01}], "formation_energy_with_fermi_level_at_valence_band_top_eV": {"+1": 1.71, "0": 2.75, "-1": 4.96}, "formation_energy_with_fermi_level_in_mid_gap_eV": 1.86, "growth_for_these_energies": {"favours_the_defect": "most", "chemical_potentials_from_elements_at_0_K_eV": {"N": -1.03, "O": -4.16}, "in_equilibrium_with": ["the phases into which the crystal would decompose, in its place", "N₂ gas at 1000 K and 1 bar", "solid ZrO₂ from the Materials Project", "solid Zr₂ON₂ from the Materials Project"]}, "unpaired_electrons": {"+1": 2, "0": 1, "-1": 0}, "capture_of_a_carrier": {"charge_before": 0, "captures": "electron", "zero_phonon_line_eV": 4.01, "relaxation_energy_eV": 1.41, "mean_phonon_energy_meV": 65, "huang_rhys_factor": null, "classical_barrier_to_nonradiative_capture_eV": null, "emission_peak_if_radiative_eV": 2.59, "emission_width_at_300_K_eV": 0.77}}, "structure": {"cell": {"a": 8.577}, "sites": [["Mg", "24d", 0, 0.25, 0.25], ["Zr", "4a", 0, 0, 0], ["O", "8c", 0.25, 0.25, 0.25], ["O", "24e", 0.2404, 0, 0]], "relaxed_in": "r²SCAN", "starting_structure": "a guess, made by putting other elements into a structure that a learned potential had relaxed, and scaling its cell"}, "ground_state": {"method": "r²SCAN", "program": "our DFT code", "energy_above_hull_meV_per_atom": 139, "magnetic_order": "none"}, "notes_on_the_results": {"notes": ["The perfect crystal gains by a distortion that a defect or a carrier set off in another calculation, so it is probably unstable at 0 K, and these numbers are for the undistorted form.", "Charges from +1 to −1 were calculated, in a supercell of 90 atoms whose images lie 10.5 Å apart. There, at one mean-value k-point, away from Γ, VASP relaxed eleven defect structures with PBEsol, and then, with r²SCAN, the best at each charge that the defect held. A relaxation stops, often at its first step in the second functional, once it is predicted to gain under 4 meV more in the first or 8 meV in the second, and that gain is counted. One that runs out of steps may have up to 50 meV left. The size correction (after Kumagai and Oba) uses a static permittivity of 12.2. Of two sites it is on the one that is lowest at a charge of −1, by 0.13 eV in PBEsol. Its other charges were started only there, and on another site its levels may differ.", "Aligned by the mean electrostatic potential, HSE06's valence-band top lies 0.87 eV below r²SCAN's, and its conduction-band bottom 0.06 eV above r²SCAN's, whose gap is 5.28 eV with the supercell's settings. Unless it is said below, a deep level stays put while those edges move, so its depth changes by that edge's shift.", "The formation energies and levels are from single points in our DFT code with r²SCAN, at the same k-point, on the structures that VASP relaxed: the perfect cell's and the defect's at charges of +1, 0 and −1. The elements' energies are our DFT code's too, as the chemical potentials are. The structures, the spins, the orbitals that decide which states count and the relaxation that follows a capture are VASP's. So are r²SCAN's own gap and band edges above, and the energy by which the perfect crystal traps a carrier, which therefore compares only roughly with the energies here.", "At a charge of −1, it has 6 Mg at 2.09 Å, where O had 6 Mg at 2.14 Å. At a charge of 0, with one unpaired electron and 74% of the atoms' spin on one N, it has 6 Mg at 2.18 Å, where O had 6 Mg at 2.14 Å. At a charge of +1, with two unpaired electrons and 67% of the atoms' spin on one N, it has 6 Mg at 2.26 Å, where O had 6 Mg at 2.14 Å.", "These energies put the crystal 139 meV per atom above its competing phases of other formulas, so it is taken as level with them, which narrows the chemical potentials' range or fixes them.", "At a charge of 0 the defect can capture an electron from the conduction-band bottom, which frees 4.01 eV. The atoms then move, by 1.6 amu^½ Å in mass-weighted distance, and give 1.41 eV to phonons, so the emission peaks at 2.59 eV. Of that relaxation, 0.48 eV is the correction for the cell's size, mostly for the ions' polarisation beyond it. The motion and its forces are only those within the cell. By the forces that set off that motion, the phonons' mean energy is 65 meV. That makes the band 0.71 eV wide at half its height in the cold, and 0.77 eV at 300 K. The classical barrier to capture and the Huang–Rhys factor are too sensitive to the small forces that were left on the initial structure to be given. Any error in HSE06's gap passes into these energies. Stiff modes rule the phonons' mean energy, so a Huang–Rhys factor made from it would be a lower bound. The electron is taken from its band's edge, though by this method it first traps itself in this crystal, by 0.56 eV, which would lower the zero-phonon line by as much. In our tests in GaN, this method's emission peaks were 0.15 to 0.9 eV too low.", "N₂ and O₂ are taken as no richer than at 1000 K and 1 bar, and all else is at 0 K. With the Fermi level less than 1.25 eV below the conduction-band bottom its energy is below zero, so it would form until it had pushed the Fermi level back. No growth is in equilibrium with so unstable a crystal. Its own atoms' chemical potentials are on average 0.14 eV higher than those that are used, and one element's may be many times that, which would shift the formation energies, but not the levels."]}, "run_times": {"this_property": ["Our DFT code, r²SCAN single point (15 atoms, 4×4×4 k-mesh): 4 s on 4 vCPUs (AMD EPYC).", "Our DFT code, HSE06 single point with band energies (15 atoms, 3×3×3 k-mesh, bands at 1 k-point): 13 s on 16 vCPUs (AMD EPYC).", "Our DFT code, r²SCAN single point with band energies (15 atoms, 5×5×5 k-mesh, bands at 4 k-points): 6 s on 4 vCPUs (AMD EPYC).", "Our DFT code, r²SCAN DFPT Γ-point phonons, permittivity and Born charges with their ground state (15 atoms, 4×4×4 k-mesh, further k-points of its own for the field's response): 17 s on 16 vCPUs (AMD EPYC).", "pydefect, finite-size charge corrections, 13 runs: 2 to 3 s each on 4 vCPUs, summing to 28 s.", "Our DFT code, r²SCAN single point, 4 runs (90 atoms, 1 k-point): from 21 s (charged cell) to 52 s (spin-polarised, charged cell) on 4 vCPUs (Intel Xeon), summing to 2.4 min.", "Its runs, timed or not, include those on the perfect crystal, and any on an element, but not those behind its hull of competing phases."]}}